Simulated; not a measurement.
{"formula": "ZrTiO4", "space_group": "P2/c", "property": "point defect", "of": {"defect": "Ti vacancy"}, "method": {"name": "r²SCAN supercell at one k-point, searched from several starting structures in PBEsol, corrected for its size, and set against HSE06's band edges", "program": "VASP 6.6.1, with our DFT code for the band edges and the permittivity, and pydefect 0.10.1 for the correction"}, "notes": ["Charges from +4 to −4 were calculated, in a supercell of 96 atoms whose images lie 10.4 Å apart. There, at one mean-value k-point, away from Γ, VASP relaxed 81 defect structures with PBEsol, and then, with r²SCAN, the best at each charge that the defect held. A relaxation stops, often at its first step in the second functional, once it is predicted to gain under 4 meV more in the first or 8 meV in the second, and that gain is counted. One that runs out of steps may have up to 50 meV left. The size correction (after Kumagai and Oba) uses a static permittivity of 20 to 43 by axis.", "At a charge of −2 or above, the vacancy's holes can bond the anions around it in many ways. So further starting structures brought those anions together, or moved one towards the empty site. The most promising new structures, if any, were also relaxed in r²SCAN, and count where it finds them clearly lower. A still lower one isn't ruled out.", "The remaining notes are on the crystal's structure and ground state.", "In a wide-gap oxide of Ti, V, Nb, Ta, Mo or W, the gap in r²SCAN is typically 0 to 15% below the measured edge of absorption, by our tests."], "caution": "Some of these results are doubtful; see the notes after them.", "values": {"host_band_gap_eV": 4.74, "stable_charges": null, "transition_levels": [{"charges": "+4/+2", "above_valence_band_eV": null, "below_conduction_band_eV": null}, {"charges": "+2/+1", "above_valence_band_eV": null, "below_conduction_band_eV": null}, {"charges": "+1/0", "above_valence_band_eV": 1.37, "below_conduction_band_eV": 3.37}, {"charges": "0/-4", "above_valence_band_eV": 2.1, "below_conduction_band_eV": 2.64}], "formation_energy_with_fermi_level_at_valence_band_top_eV": {"+4": 1.47, "+3": 2.49, "+2": null, "+1": 4.28, "0": 5.65, "-1": 8.02, "-2": 10.12, "-3": 12.27, "-4": 14.06}, "formation_energy_with_fermi_level_in_mid_gap_eV": 4.57, "growth_for_these_energies": {"favours_the_defect": "most", "chemical_potentials_from_elements_at_0_K_eV": {"Ti": -7.78}, "in_equilibrium_with": ["O₂ gas at 1000 K and 1 bar", "solid TiO₂ from the Materials Project"]}, "opposite_growth": {"chemical_potentials_from_elements_at_0_K_eV": {"Ti": -1.98}, "in_equilibrium_with": ["solid TiO₂ from the Materials Project", "solid Ti₅O₉"], "adds_to_formation_energy_eV": 5.8}, "unpaired_electrons": {"+4": 2, "+2": 0, "+1": 1, "0": 0, "-4": 0}}, "structure": {"cell": {"a": 4.901, "b": 5.186, "c": 5.047, "beta": 97.34}, "sites": [["Zr", "2e", 0, 0.237, 0.25], ["Ti", "2f", 0.5, 0.6948, 0.25], ["O", "4g", 0.239, 0.0776, 0.5915], ["O", "4g", 0.2558, 0.4355, 0.9941]], "relaxed_in": "r²SCAN", "starting_structure": "a calculated one from the Alexandria database"}, "ground_state": {"method": "r²SCAN", "program": "our DFT code", "energy_above_hull_meV_per_atom": 5, "magnetic_order": "none"}, "notes_on_the_results": {"notes": ["Aligned by the mean electrostatic potential, HSE06's valence-band top lies 0.70 eV below r²SCAN's, and its conduction-band bottom 0.58 eV above r²SCAN's, whose gap is 3.46 eV with the supercell's settings. Unless it is said below, a deep level stays put while those edges move, so its depth changes by that edge's shift.", "The level (0/−4) takes more than one electron at once (negative U), and there the charge −1 lies 0.26 eV higher, −2 lies 0.26 eV higher and −3 lies 0.31 eV higher.", "At a charge of −4, its 6 nearest O (at first 1.85 to 2.12 Å away) move about 0.15 Å outwards. At a charge of 0, one O atom nearby moves 1.9 Å, into the empty site, and then has 2 O at 1.43 to 1.48 Å. At a charge of +1, with one unpaired electron and 59% of the atoms' spin on two O, one O atom nearby moves 1.9 Å, into the empty site, and then has 2 O at 1.37 to 1.43 Å. At a charge of +4, with two unpaired electrons and 89% of the atoms' spin on five O, one O atom nearby moves 1.5 Å towards the site, and then has 2 O at 1.34 to 1.37 Å, while one other O atom moves 0.9 Å, and 5 atoms have between them formed 3 O–O bonds of 1.32 to 1.37 Å.", "At a charge of +2 it or the atoms near it can rearrange, but the best such structure that was found misses being stable by 0.17 eV where it comes nearest: one O atom nearby moves 2.2 Å, into the empty site, and then has 2 O at 1.35 Å.", "These energies put the crystal 5 meV per atom above its competing phases of other formulas, which is within the functional's error, so it is taken as level with them, which narrows the chemical potentials' range or fixes them.", "At a charge of 0 the defect can capture an electron from the conduction-band bottom, which frees 2.38 eV. Its luminescence isn't settled, since with the atoms held the charge of −1 didn't stay on the defect, so these numbers are only for information. The atoms then rearrange, by 11.2 amu^½ Å in mass-weighted distance, and give 2.02 eV to phonons, so the emission peaks at 0.36 eV. Of that relaxation, 0.12 eV is the correction for the cell's size, mostly for the ions' polarisation beyond it. The motion and its forces are only those within the cell. An atom moves by 1.5 Å or more, so that distance is too long if a like site lies nearer. By the forces that set off that motion, the phonons' mean energy is 13 meV, and so the Huang–Rhys factor is 158. That makes the band 0.38 eV wide at half its height in the cold, and 0.77 eV at 300 K. The two states' parabolas cross 0.02 eV up, which is the classical barrier to capture without light. Any error in HSE06's gap passes into these energies. This capture is at the level (0/−1), 2.37 eV above the valence-band top and 2.38 eV below the conduction-band bottom. That isn't among the levels above, since the state at a charge of −1 misses being stable by 0.26 eV where it comes nearest. In that state, with one unpaired electron and 88% of the atoms' spin on two O, its 6 nearest O (at first 1.85 to 2.12 Å away) move by up to 0.3 Å outwards and 0.3 Å inwards, and two O have formed a bond of 1.33 Å.", "The closed shell at a charge of +2 came out unstable beside a stable open one, from whose structure it wasn't started. So a lower form or spin of it may have been missed, and its energy and levels aren't settled.", "These numbers aren't settled, and are only for information. The charges that came out stable are +4, +1, 0 and −4. With the Fermi level at the valence-band top, the formation energy came out at 3.52 eV at a charge of +2. Counted from the valence-band top, the runs put the level (+4/+1) at 0.94 eV.", "O₂ is taken as no richer than at 1000 K and 1 bar, and all else is at 0 K. With the Fermi level less than 1.23 eV below the conduction-band bottom its energy is below zero, so it would form until it had pushed the Fermi level back.", "The size correction reaches 1.6 eV, so the energy at a charge of −4 is less sure. Each charge's spin was chosen at a k-point that splits degenerate levels, and in PBEsol unless another came close there, so a higher one may be the true one. Only the nearest neighbours are listed, so longer bonds may be left out. In such a compound of Ti, HSE06's gap may be too wide as well as too narrow, and the levels' depths err with it. The edges' error also passes into the formation energies of charged states, and of those with a shallow or localised carrier."], "on_the_method": {"known_error": "This sort of defect wasn't checked systematically, but donors' levels deeper than 0.1 eV were 0.4 eV from measured ones on average, and anion vacancies' 0.6 eV; formation energies were 0.5 eV off for Schottky and Frenkel pairs, nearly all in halides, and a like calculation of neutral oxygen vacancies was 0.8 eV off."}}, "run_times": {"this_property": ["Our DFT code, r²SCAN single point (12 atoms, 90 k-points): 8 s on 4 vCPUs (AMD EPYC).", "Our DFT code, HSE06 single point with band energies (12 atoms, 40 k-points, bands at 6 k-points): 50 s on 16 vCPUs (AMD EPYC).", "Our DFT code, r²SCAN single point with band energies (12 atoms, 160 k-points, bands at 4 k-points): 12 s on 4 vCPUs (AMD EPYC).", "Our DFT code, r²SCAN DFPT Γ-point phonons, permittivity and Born charges with their ground state (12 atoms, 90 k-points, further k-points of its own for the field's response): 20 s on 16 vCPUs (AMD EPYC).", "pydefect, finite-size charge corrections, 77 runs: 2 to 4 s each on 4 vCPUs, summing to 3.4 min.", "Its runs, timed or not, include those on the perfect crystal, and any on an element, but not those behind its hull of competing phases."]}}